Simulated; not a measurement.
{"formula": "TmFeO3", "space_group": "P6_3cm", "property": "piezoelectric response", "method": {"name": "r²SCAN+U (U = 2.5 eV on Fe), from the Berry phases and stresses of strained cells, the Born charges and the vibrations at Γ, at 0 K, with those charges from Berry phases, and with the electronic permittivity in PBEsol+U (U = 3.5 eV on Fe), in its magnetic order and averaged over that order's domains", "program": "our DFT code", "known_error": "In our tests of r²SCAN on three crystals like wurtzite, d₃₃ was 2 to 20% from the measured one, and a soft crystal's coefficients, or those whose electrons' and atoms' parts largely cancel, can be much further off; none of those tests used our PAW files with 4f in the core or was on a magnet."}, "notes": ["The coefficients are the independent ones of one structural domain, in Voigt's notation, with x along a and y in the plane of a and b. e is for a held strain, and d for a free crystal. Both change sign in the inverted crystal.", "The remaining notes are on the crystal's structure and ground state.", "Tm is calculated as trivalent, with its 4f electrons held in the core, so their moment and levels are left out. Its PAW file is pslibrary's, regenerated with an added f projector that was set by agreement with VASP.", "Tm's empty 4f level may really lie below the conduction band, and narrow the gap.", "In our tests on oxides, the gap in r²SCAN with a U missed measured ones by 0.5 eV on average, and was about as often too wide as too narrow.", "r²SCAN+U can choose the wrong magnetic order, or give one to a crystal that really has none."], "caution": "Some of these results are doubtful; see the notes after them.", "structure": {"cell": {"a": 5.985, "c": 11.676}, "sites": [["Tm", "2a", 0, 0, 0], ["Tm", "4b", "1/3", "2/3", 0.0437], ["Fe", "6c", 0.3339, 0, 0.2756], ["O", "2a", 0, 0, 0.2999], ["O", "4b", "1/3", "2/3", 0.2552], ["O", "6c", 0.3049, 0, 0.1101], ["O", "6c", 0.3615, 0, 0.4398]], "relaxed_in": "r²SCAN+U (U = 2.5 eV on Fe)", "starting_structure": "a calculated one from the Materials Project"}, "values": {"largest_longitudinal_e_C_per_m2": 0.09, "largest_longitudinal_d_pC_per_N": 0.5, "largest_shear_d_pC_per_N": 0.7, "size_of_hydrostatic_d_pC_per_N": 0.0, "largest_longitudinal_g_mV_m_per_N": 3.0, "largest_thickness_coupling_k2_percent": 0.0, "largest_shear_thickness_coupling_k2_percent": 0.0, "largest_clamped_film_e31f_C_per_m2": 0.1, "largest_harvesting_figure_GPa": 0.08, "e_C_per_m2": {"e15": 0.07, "e31": 0.02, "e33": -0.09}, "d_pC_per_N": {"d15": 0.7, "d31": 0.2, "d33": -0.5}, "elastic_constants_GPa": {"C11": 259, "C12": 126, "C13": 138, "C33": 320, "C44": 101}}, "ground_state": {"method": "r²SCAN+U", "program": "our DFT code", "energy_above_hull_meV_per_atom": 5, "magnetic_order_without_4f_moments": "antiferromagnetic", "kind_of_order_is_decided_in_this_method": false}, "notes_on_the_results": {"notes": ["Perturbation theory here doesn't take r²SCAN with spin, so the electronic permittivity, on which k² and g rest in part, is PBEsol+U's. HSE06 gave no electronic permittivity. One of its runs stopped before its end. So PBEsol stood in for HSE06, with a U of 3.5 eV on Fe. In our tests PBEsol+U's value was 8 to 34% above HSE06's in seven magnets, and 81% in one with a narrow gap, so it doesn't compare well with another crystal's in HSE06.", "The longitudinal e is largest in size along c, at −0.09 C/m². Of that, −0.04 comes from the electrons with the atoms held, and −0.05 from the atoms' shifts.", "A plate's most nearly longitudinal thickness vibration has a coupling k² of under 0.1%, however the plate is cut. A shear thickness vibration's k² is under 0.1% in any cut.", "In a film that its substrate holds in the plane, the transverse coefficient e₃₁,f, which is the charge on its faces for a stretch in the plane, is up to 0.10 C/m² in size, with the film's normal along any direction 58° from c. With that normal, e₃₁,f is −0.10 C/m² for a stretch along (x, y, z) = (−0.53, 0.00, 0.85) if the normal lies between x and z, against −0.01 for one across that. Of the −0.10, −0.05 comes from the electrons with the atoms held, and −0.05 from the atoms' shifts. The harvesting figure e₃₁,f²/ε is up to 0.08 GPa, with the normal along any direction 59° from c, where the film's relative permittivity is 15.3.", "In size, the largest longitudinal d is 0.5 pC/N, along c. The largest voltage coefficient g of a plate with electrodes on its faces, which is d over the free crystal's permittivity, both along its normal, is 3.0 mV m/N, along c. The largest shear coefficient of any cut is 0.7 pC/N in size, with the field along any direction 30° from c, and the shear in a plane that contains the field. The hydrostatic coefficient, which is the polarisation that an equal pressure on all sides gives, is 0.0 pC/N in size. For a field along the polar axis, in whichever sense gives the larger result, the least of the three principal strain coefficients is −0.3 pC/N. That is no further from zero than its error of 0.8 pC/N, so its sign isn't settled.", "No total e here reaches 0.1 C/m², and two programs' values can differ by 0.02 C/m², so e and the figures that follow from it are rough.", "For comparison, the crystal was relaxed again and calculated wholly in PBEsol, with a U of 3.5 eV on Fe. Its volume there is 1.0% smaller. Its gap on the k-mesh is then 1.42 eV. That gives a largest longitudinal e of 0.07 C/m² and d of 0.3 pC/N. That relaxation, and any run in PBEsol with phonons or Berry phases, count in this record's times, but not in its values.", "The remaining notes are on the crystal's structure and ground state.", "The crystal lies 5 meV per atom above another structure of this formula, a measured one (COD 2107088) in space group Pnma.", "The magnetic order is undecided, since the lowest states are too close to rank with confidence.", "In rougher runs, whose k-points may differ, another magnetic order lies only 0.1 meV per Fe above the one that is given, and has a gap in r²SCAN+U that is about 0.4 eV narrower.", "A non-collinear magnetic order, of which none was calculated, is likely to be lower.", "In its magnetic order, a distortion shifts atoms by up to 0.02 Å, which is averaged out in the structure that is given."]}, "run_times": {"this_property": ["Our DFT code, r²SCAN+U finite-difference Γ-point phonons with their ground state (60 atoms, 24 k-points, spin-polarised): 4.5 h on 16 vCPUs (Intel Xeon).", "Our DFT code, r²SCAN+U single point with Berry-phase polarisation, 58 runs (60 atoms, spin-polarised): from 32 s to 6.1 min (both of those: 45 k-points) on 16 vCPUs, summing to 3.1 h.", "Our DFT code, HSE06 single point (60 atoms, 12 k-points, spin-polarised): 2.2 h on 16 vCPUs (Intel Xeon).", "Our DFT code, HSE06 DFPT permittivity and Born charges with their ground state, unfinished (60 atoms, 12 k-points, spin-polarised): 10 h on 32 vCPUs (Intel Xeon).", "Our DFT code, PBEsol+U single point, 3 runs (60 atoms, spin-polarised): from 69 s (16 k-points) to 2.5 min (60 k-points) on 16 vCPUs (Intel Xeon), summing to 5.8 min.", "Our DFT code, PBEsol+U single point with band energies, 6 runs (60 atoms, 60 k-points, spin-polarised): from 5.9 min (bands at 26 k-points) to 11 min (bands at 42 k-points) on 16 vCPUs (Intel Xeon), summing to 51 min.", "Our DFT code, PBEsol+U DFPT permittivity and Born charges with their ground state (60 atoms, 32 k-points, 32-point k-mesh for the field's response in a reduced basis, spin-polarised): 28 min on 32 vCPUs (Intel Xeon).", "Our DFT code, PBEsol+U relaxation (60 atoms, 16 k-points, spin-polarised, 8 steps): 6.5 min on 16 vCPUs (Intel Xeon).", "Our DFT code, PBEsol+U DFPT Γ-point phonons, permittivity and Born charges with their ground state (60 atoms, 32 k-points, 32-point k-mesh for the field's response in a reduced basis, spin-polarised): 5.8 h on 32 vCPUs (Intel Xeon).", "Our DFT code, PBEsol+U single point with Berry-phase polarisation, 7 runs (60 atoms, 72 k-points, spin-polarised): 6.5 to 9.6 min each on 32 vCPUs, summing to 57 min.", "Together these used 724 vCPU-hours."]}}